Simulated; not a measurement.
{"formula": "YPaS3", "space_group": "Pnma", "property": "plasma frequency and Fermi velocity", "method": {"name": "r²SCAN", "program": "The DFT code and BoltzTraP2 26.3.1", "known_error": "In our tests on 28 metals, its plasma frequencies missed the measured ones by 13% in the median and were mostly too high, most of all in the magnets Fe and FeSn, at 1.7 and 2.6 times the measured."}, "notes": ["BoltzTraP2 interpolated the bands from 240 irreducible k-points. The sums over the Fermi surface are at 300 K, without spin–orbit coupling. The plasma frequency is Drude's, unscreened. All electrons are taken to have one mean free path λ, which isn't calculated. Correlations that make electrons heavier are left out.", "In reality an actinide's 5f bands are much changed by spin–orbit coupling and by correlation, which are left out, so these figures are only a rough guide wherever those bands reach the Fermi level.", "These are the figures of the magnetic order that is given, and can change much with that order.", "The remaining notes are on the crystal's structure and ground state.", "Few compounds of Pa have been made, so a missing competing phase is likelier than usual.", "A partly filled 5f shell has several states in r²SCAN, and a calculation can end in one that is up to 0.1 eV per atom above the lowest, with another gap and another ranking of the magnetic orders.", "r²SCAN puts the filled 5f levels of protactinium too high and the empty ones too low, which can close a gap.", "r²SCAN can give a metal moments that are too large, or that the real one lacks, and can choose the wrong order."], "caution": "The crystal's structure or ground state is in some doubt; see the notes after the results.", "structure": {"cell": {"a": 7.406, "b": 3.891, "c": 15.083}, "sites": [["Y", "4c", 0.2393, 0.25, 0.0446], ["Pa", "4c", 0.377, 0.25, 0.7936], ["S", "4c", 0.1236, 0.25, 0.4317], ["S", "4c", 0.3439, 0.25, 0.2217], ["S", "4c", 0.4907, 0.25, 0.6074]], "relaxed_in": "r²SCAN", "starting_structure": "a calculated one from the Alexandria database"}, "values": {"plasma_frequency_eV": 0.73, "rms_fermi_velocity_1e5_m_per_s": 1.12, "resistivity_times_mean_free_path_1e-16_ohm_m2": 123, "lowest_plasma_frequency_eV": 0.58, "highest_plasma_frequency_eV": 0.8, "resistivity_times_mean_free_path_along_best_axis_1e-16_ohm_m2": 100, "resistivity_times_mean_free_path_along_worst_axis_1e-16_ohm_m2": 166}, "ground_state": {"method": "r²SCAN", "program": "dft", "energy_above_hull_meV_per_atom": 21, "magnetic_order": "antiferromagnetic"}, "notes_on_the_results": {"notes": ["The plasma frequency is 0.80 eV along b, 0.80 along c and 0.58 along a, with a root mean square of 0.73. On their own k-mesh, these sums have 0.35 states per eV and atom at the Fermi level.", "The resistivity times λ is 100 × 10⁻¹⁶ Ω m² along b, 118 along c and 166 along a, with a harmonic mean of 123.", "The remaining notes are on the crystal's structure and ground state.", "The ground state's moments on protactinium are the spins alone, without the orbital moments that spin–orbit coupling brings. The real moments on protactinium, and their order, may be quite different, or they may vanish."]}, "run_times": {"this_property": ["r²SCAN single point with band energies, 5 runs (20 atoms, 240 k-points, spin-polarised): from 90 s (bands at 45 k-points) to 6.2 min (bands at 320 k-points) on 16 vCPUs (Intel Xeon), summing to 18 min.", "BoltzTraP2, band interpolation and Boltzmann transport, 3 runs (20 atoms, 20 bands): from 4 s (240 irreducible k-points) to 5 s (104 irreducible k-points) on 4 vCPUs (AMD EPYC), summing to 14 s.", "Together these used 4.9 vCPU-hours."]}}